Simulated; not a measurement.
{"formula": "Sc3Hf4ZrN8", "space_group": "R-3m", "property": "Bader charges", "method": {"name": "r²SCAN, with Bader's analysis of the density", "program": "our DFT code", "known_error": "In our tests on over 100 crystals, our DFT code's and VASP's mean charges of an element differed by 0.01 e in the median, and by about 0.3 e at most, in perchlorates, where our DFT code's match a calculation with all the electrons."}, "notes": ["A Bader charge is not an oxidation state: in a salt it's usually smaller, and in an alloy it also counts how the atoms share the space.", "Our own script averages the atoms' charges, and gives any maximum of the density on a bond between two like atoms of a non-metal or metalloid to those atoms.", "Electrons between the atoms, as in an electride, count as an atom's unless the density has a maximum there.", "The values leave out spin–orbit coupling."], "values": {"mean_charges_e": {"Sc": 1.76, "Hf": 2.13, "Zr": 1.99, "N": -1.98}, "mean_basin_volumes_Å3": {"Sc": 8.9, "Hf": 10.9, "Zr": 11.5, "N": 12.9}}, "structure": {"cell": {"a": 6.394, "c": 15.667}, "sites": [["Sc", "9d", 0.5, 0, 0.5], ["Hf", "3a", 0, 0, 0], ["Hf", "9e", 0.5, 0, 0], ["Zr", "3b", 0, 0, 0.5], ["N", "6c", 0, 0, 0.2517], ["N", "18h", 0.1657, 0.8343, 0.0816]], "relaxed_in": "r²SCAN", "starting_structure": "a calculated one from the Alexandria database"}, "ground_state": {"method": "r²SCAN", "program": "our DFT code", "energy_above_hull_meV_per_atom": 10, "magnetic_order": "none"}, "run_times": {"this_property": ["Our DFT code, r²SCAN single point with Bader charges (16 atoms, 11×11×11 k-mesh): 23 s on 16 vCPUs (AMD EPYC)."]}}